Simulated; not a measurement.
{"formula": "CdGa2Te4", "space_group": "I-4", "property": "Bader charges", "method": {"name": "r²SCAN+rVV10, with Bader's analysis of the density", "program": "our DFT code", "known_error": "In our tests on over 100 crystals, our DFT code's and VASP's mean charges of an element differed by 0.01 e in the median, and by about 0.3 e at most, in perchlorates, where our DFT code's match a calculation with all the electrons."}, "notes": ["A Bader charge is not an oxidation state: in a salt it's usually smaller, and in an alloy it also counts how the atoms share the space.", "Our own script averages the atoms' charges, and gives any maximum of the density on a bond between two like atoms of a non-metal or metalloid to those atoms.", "The values leave out spin–orbit coupling.", "The remaining notes are on the crystal's structure and ground state.", "The gap in r²SCAN+rVV10 is typically 20 to 30% too narrow, by our tests.", "With spin–orbit coupling a gap in r²SCAN+rVV10 is usually too narrow, so it needn't be nearer the real one than the gap without."], "values": {"mean_charges_e": {"Cd": 0.57, "Ga": 0.69, "Te": -0.49}, "mean_basin_volumes_Å3": {"Cd": 24.1, "Ga": 18.2, "Te": 40.8}}, "structure": {"cell": {"a": 6.166, "c": 11.767}, "sites": [["Cd", "2a", 0, 0, 0], ["Ga", "2b", 0, 0, 0.5], ["Ga", "2c", 0, 0.5, 0.25], ["Te", "8g", 0.2238, 0.2481, 0.6386]], "relaxed_in": "r²SCAN+rVV10", "starting_structure": "a measured one from the Crystallography Open Database"}, "ground_state": {"method": "r²SCAN+rVV10", "program": "our DFT code", "energy_above_hull_meV_per_atom": 0, "magnetic_order": "none"}, "run_times": {"this_property": ["Our DFT code, r²SCAN+rVV10 single point with Bader charges (7 atoms, 200 k-points): 31 s on 4 vCPUs (AMD EPYC)."]}}